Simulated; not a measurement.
{"material": "amorphous SiO₂/largely crystalline HfO₂ with an oxide layer of In, at 10.9×10¹⁴ cations/cm²", "family": "thinner and thicker dipole layers between amorphous silica and largely crystalline hafnia", "design": {"dopant": "In", "codopant": null, "share": 50, "cations": 12}, "added_cations_1e14_per_cm2": {"In": 10.88}, "method": "Learned potentials made this structure. NEP89 quenched the two films, and PET-MAD relaxed them, and then, with every mass set to 25 u, melted the middle of the stack at 5000 K, held it at 3200 K for 4.5 ps, cooled it to 1400 K in 9 ps and then to 100 K, and relaxed it. r²SCAN at 500 eV (PAW, Γ point, dipole correction) then relaxed it for up to 12 steps, towards 0.12 eV/Å. Atoms tagged 0 stayed where the potentials put them, and those tagged 2 moved as one body. The undoped stacks' and crystalline oxides' values were calculated beforehand in the DFT code, with the same PAW files. A threshold shift is the vacuum step of a blank, which is the same stack with a layer of HfO₂, less this stack's. The blank's layer has as many cations as this one. What HSE06 adds to the blank is taken from a blank with eight. No cell was tested for whether bonds still join the silica to the hafnia.", "check_against_measurements": "At this dose the method failed its check. With La, Al and Y, mean shifts from the blank were 0.37 V off, where predicting no shift gives 0.29, though the three came out in the measured order. From the stack with no layer, which wasn't the check's zero, they were 0.20 V off. The measured values were interpolated or scaled from other doses, and the other elements and quantities are unchecked at this one. No measured shift was compared for In.", "limits": "There is no silicon channel, gate metal or fixed charge, and the layer was put at the interface by hand. The potentials have no explicit long-range electrostatics. PET-MAD's energies favour large dipoles more than r²SCAN's do, so it probably exaggerates differences between layers. The slab's free faces can set its gap. The melt's height is fixed by an assumed volume for each oxide, which the added thickness mostly repeats.", "note": "This is one small glass. Its step scatters from glass to glass by 0.6 to 1.2 V, depending on the layer, so only the mean of many is a prediction. A state's shares are as the DFT code divides it among the atoms, and another division would give other shares.", "zero_of_the_shifts": "The blank only adds HfO₂ to HfO₂, which should shift nothing, yet its vacuum step lies 0.41 ± 0.05 V from that of the stack with no layer, for an unknown cause. So the zero of these shifts is unsure by about that much, and those from the blank were mostly more negative than the measured ones. This layer's mean shift is negative from the blank and positive from the stack with no layer, so the calculation doesn't show which way it moves a threshold.", "threshold_shift_of_all_cells_V": {"mean": -0.212, "standard_error": 0.07, "cells": 126, "mean_from_the_stack_with_no_layer": 0.197}, "r2SCAN": {"vacuum_step_hafnia_less_silica_eV": -1.39, "slab_gap_eV": 2.31, "highest_filled_state_shares": {"Si": 0.0, "O": 0.94, "Hf": 0.04, "In": 0.01}, "lowest_empty_state_shares": {"Si": 0.03, "O": 0.54, "Hf": 0.01, "In": 0.41}, "threshold_shift_V": -0.453, "largest_force_left_eV_per_angstrom": 1.186, "dopants": {"In": {"effective_coordination_number": 4.62, "oxygen_bond_angstrom": 2.109, "share_of_its_oxygens_on_Si": 0.52, "share_of_its_oxygens_on_Hf": 0.33}}, "Si_O_Si_bridges": 39, "oxygens_on_one_Si": 18, "O_O_bonds": 0}, "structure_from_the_learned_potentials": {"cell_angstrom": [10.5, 10.5, 31.0], "elements": "Si O O O O Si O Si O O O O O O O O Si O O O O Si Si O Si Si Si Si O O O O O O O O O Si O O O Si Si O O O Si O Si Si Si Si O O Si O O O O O O O Si Si O O Si Si O Si O O Hf O O O Hf O O Hf O Hf Hf Hf O O O Hf Hf Hf O O O O O O O O O O O Hf O Hf Hf O O O Hf Hf O Hf O Hf O O O O O Hf Hf O O O O O Hf O O O O Hf Hf O Hf O O O O O O O Hf Hf O O O In In O O In O In O O In In O O O O O In O In O O In In O In O In", "tags": "111110011001101000000000011101110111111111001001100110110110101100000001212111111121211212121212122122221121111111212222212221112212211122221222111111111111111111111111111111", "positions_angstrom": [[1.667, 8.808, 13.36], [5.472, 6.809, 12.01], [9.508, 10.022, 16.443], [2.466, 7.43, 13.394], [4.186, 0.134, 10.713], [8.188, 0.898, 7.13], [1.486, 5.811, 5.482], [2.737, 0.354, 11.351], [10.452, 5.862, 12.194], [5.612, 6.841, 7.478], [10.018, 4.666, 8.741], [7.896, 5.542, 11.607], [8.833, 4.863, 13.995], [2.063, 1.444, 8.102], [8.809, 9.317, 10.757], [3.98, 1.221, 6.153], [5.26, 0.381, 6.724], [0.76, 6.857, 7.797], [5.217, 0.581, 8.324], [10.128, 4.132, 6.234], [8.543, 2.496, 7.457], [6.962, 6.324, 8.277], [1.515, 7.2, 6.391], [6.756, 0.891, 6.318], [4.861, 9.972, 9.432], [0.991, 4.849, 11.519], [9.888, 2.084, 11.071], [7.978, 10.282, 16.942], [9.312, 0.175, 6.156], [0.308, 3.379, 11.38], [8.329, 10.157, 13.377], [2.249, 4.449, 12.487], [3.102, 7.544, 6.604], [0.152, 8.877, 12.716], [5.686, 4.218, 11.935], [2.607, 9.935, 12.642], [6.271, 9.409, 10.036], [1.354, 4.476, 17.516], [1.665, 10.398, 10.243], [10.264, 1.609, 9.562], [6.33, 5.646, 9.643], [5.449, 3.806, 13.48], [1.259, 4.335, 6.195], [4.125, 8.691, 8.739], [1.505, 5.523, 10.134], [7.865, 5.227, 7.411], [2.407, 1.551, 6.471], [3.256, 4.424, 19.952], [8.933, 5.976, 12.752], [0.943, 5.465, 8.618], [9.067, 4.085, 7.49], [7.766, 9.178, 9.483], [5.337, 5.043, 14.509], [0.387, 9.993, 8.021], [9.434, 9.851, 12.173], [10.26, 0.786, 12.023], [1.448, 0.438, 5.775], [9.106, 1.743, 19.452], [4.037, 2.97, 13.645], [7.754, 7.709, 8.709], [8.424, 2.476, 11.61], [8.077, 10.421, 8.476], [6.299, 5.631, 11.285], [2.534, 2.912, 12.951], [0.643, 8.482, 5.838], [5.111, 9.277, 6.399], [0.287, 9.986, 6.397], [4.492, 8.036, 7.282], [2.027, 2.975, 5.738], [0.948, 0.635, 9.022], [1.867, 4.512, 7.698], [1.668, 2.317, 14.174], [8.452, 9.679, 23.98], [9.44, 2.068, 15.35], [4.571, 9.672, 25.466], [3.508, 9.714, 21.659], [10.03, 1.046, 21.152], [7.67, 4.141, 16.991], [4.566, 9.564, 17.853], [2.401, 6.344, 20.205], [6.081, 4.213, 19.664], [7.303, 6.211, 19.973], [0.617, 0.918, 25.077], [5.153, 8.066, 21.438], [7.337, 0.93, 23.697], [5.969, 6.029, 21.507], [1.859, 8.95, 17.873], [5.868, 0.925, 25.09], [6.025, 8.046, 17.067], [3.209, 6.163, 23.986], [6.341, 1.133, 19.839], [1.762, 9.665, 25.504], [6.005, 2.733, 21.791], [4.571, 6.167, 25.468], [3.462, 6.121, 21.907], [1.764, 6.163, 25.505], [4.54, 7.981, 15.595], [7.016, 6.179, 25.518], [1.766, 2.664, 25.504], [8.67, 6.228, 21.816], [4.621, 4.423, 23.503], [0.619, 7.916, 25.081], [4.617, 0.92, 23.505], [0.618, 4.416, 25.08], [2.29, 2.47, 20.106], [3.459, 2.601, 21.83], [4.574, 2.675, 25.46], [6.023, 6.366, 18.171], [7.39, 2.758, 20.312], [9.974, 7.807, 21.239], [3.784, 7.81, 19.858], [4.997, 0.855, 21.446], [1.247, 8.217, 20.338], [9.94, 4.45, 21.421], [9.864, 0.93, 23.493], [9.254, 7.285, 19.418], [9.868, 7.924, 23.498], [4.621, 7.915, 23.508], [9.821, 9.679, 25.451], [5.868, 4.425, 25.092], [8.454, 6.179, 23.986], [6.042, 9.786, 21.926], [7.339, 7.927, 23.7], [7.017, 2.677, 25.512], [7.014, 9.677, 25.51], [8.66, 4.435, 19.883], [4.753, 4.384, 21.395], [9.32, 9.698, 21.578], [2.09, 0.916, 23.689], [9.823, 6.174, 25.459], [8.704, 2.631, 21.879], [8.452, 2.68, 23.982], [3.207, 9.666, 23.987], [3.722, 0.999, 19.632], [2.695, 9.593, 19.632], [0.724, 5.945, 21.281], [9.866, 4.427, 23.497], [2.095, 7.914, 23.696], [7.339, 4.432, 23.702], [2.091, 4.415, 23.691], [1.251, 0.569, 20.232], [9.825, 2.675, 25.453], [5.87, 7.923, 25.095], [3.207, 2.667, 23.982], [10.342, 4.363, 16.862], [6.559, 2.628, 13.938], [8.529, 7.401, 13.266], [3.16, 9.574, 16.195], [5.699, 4.462, 17.516], [4.816, 2.703, 17.172], [1.44, 5.92, 18.35], [0.551, 0.787, 15.36], [1.281, 3.213, 18.553], [3.251, 2.468, 15.794], [1.445, 9.423, 14.874], [10.047, 7.22, 16.051], [8.76, 5.583, 16.002], [5.391, 0.929, 18.037], [6.656, 8.008, 20.159], [2.574, 4.333, 16.484], [2.126, 0.959, 16.674], [0.706, 2.86, 21.32], [2.612, 1.925, 11.683], [8.657, 2.831, 13.618], [7.332, 7.134, 15.881], [4.425, 6.851, 13.801], [7.472, 1.288, 17.221], [7.006, 9.759, 15.657], [9.13, 2.716, 17.48], [8.746, 8.496, 14.919], [7.448, 9.209, 17.99], [0.21, 7.713, 17.916], [4.437, 0.617, 15.211], [6.25, 0.583, 14.299]]}, "structure_after_r2SCAN": {"cell_angstrom": [10.5, 10.5, 31.0], "elements": "Si O O O O Si O Si O O O O O O O O Si O O O O Si Si O Si Si Si Si O O O O O O O O O Si O O O Si Si O O O Si O Si Si Si Si O O Si O O O O O O O Si Si O O Si Si O Si O O Hf O O O Hf O O Hf O Hf Hf Hf O O O Hf Hf Hf O O O O O O O O O O O Hf O Hf Hf O O O Hf Hf O Hf O Hf O O O O O Hf Hf O O O O O Hf O O O O Hf Hf O Hf O O O O O O O Hf Hf O O O In In O O In O In O O In In O O O O O In O In O O In In O In O In", "tags": "111110011001101000000000011101110111111111001001100110110110101100000001212111111121211212121212122122221121111111212222212221112212211122221222111111111111111111111111111111", "positions_angstrom": [[1.726, 8.718, 13.142], [5.574, 6.8, 12.044], [9.319, 9.947, 16.469], [2.611, 7.401, 13.216], [4.213, 0.148, 10.712], [8.188, 0.898, 7.13], [1.486, 5.811, 5.482], [2.751, 0.36, 11.31], [10.44, 5.827, 12.214], [5.612, 6.841, 7.478], [10.018, 4.666, 8.741], [7.913, 5.439, 11.451], [8.675, 4.771, 13.852], [2.063, 1.444, 8.102], [8.822, 9.325, 10.716], [3.98, 1.221, 6.153], [5.26, 0.381, 6.724], [0.76, 6.857, 7.797], [5.217, 0.581, 8.324], [10.128, 4.132, 6.234], [8.543, 2.496, 7.457], [6.962, 6.324, 8.277], [1.515, 7.2, 6.391], [6.756, 0.891, 6.318], [4.861, 9.972, 9.432], [0.981, 4.842, 11.514], [9.92, 2.049, 11.018], [7.755, 10.32, 16.735], [9.312, 0.175, 6.156], [0.266, 3.384, 11.372], [8.916, 10.063, 13.453], [2.243, 4.423, 12.463], [3.102, 7.544, 6.604], [0.385, 8.672, 12.225], [5.614, 4.241, 11.9], [2.662, 9.982, 12.64], [6.27, 9.4, 10.034], [1.118, 4.46, 17.188], [1.704, 10.366, 10.196], [10.278, 1.642, 9.492], [6.268, 5.643, 9.608], [5.359, 3.749, 13.402], [1.259, 4.335, 6.195], [4.125, 8.691, 8.739], [1.493, 5.522, 10.135], [7.865, 5.227, 7.411], [2.407, 1.551, 6.471], [2.99, 4.281, 19.627], [8.882, 5.897, 12.65], [0.943, 5.465, 8.618], [9.067, 4.085, 7.49], [7.765, 9.179, 9.475], [5.293, 4.93, 14.539], [0.387, 9.993, 8.021], [9.679, 9.765, 12.042], [10.424, 0.747, 11.875], [1.448, 0.438, 5.775], [8.843, 1.53, 19.065], [3.984, 2.89, 13.599], [7.754, 7.709, 8.709], [8.428, 2.327, 11.539], [8.077, 10.421, 8.476], [6.308, 5.613, 11.236], [2.478, 2.868, 12.883], [0.643, 8.482, 5.838], [5.111, 9.277, 6.399], [0.287, 9.986, 6.397], [4.492, 8.036, 7.282], [2.027, 2.975, 5.738], [0.948, 0.635, 9.022], [1.867, 4.512, 7.698], [1.548, 2.216, 14.026], [8.248, 9.509, 23.589], [9.339, 1.986, 15.255], [4.367, 9.502, 25.075], [3.276, 9.539, 21.307], [9.782, 0.878, 20.774], [7.46, 4.077, 16.643], [4.221, 9.438, 17.787], [2.128, 6.195, 19.881], [5.891, 4.069, 19.402], [6.996, 5.907, 19.525], [0.413, 0.748, 24.686], [4.886, 7.871, 21.008], [7.133, 0.76, 23.305], [5.777, 5.928, 21.135], [1.6, 8.786, 17.599], [5.664, 0.755, 24.699], [5.811, 7.976, 17.351], [3.005, 5.993, 23.594], [6.065, 1.009, 19.446], [1.558, 9.495, 25.113], [5.78, 2.538, 21.457], [4.367, 5.997, 25.076], [3.287, 5.982, 21.53], [1.559, 5.992, 25.113], [4.434, 7.898, 15.6], [6.812, 6.009, 25.127], [1.562, 2.494, 25.112], [8.408, 6.02, 21.407], [4.417, 4.253, 23.111], [0.415, 7.746, 24.69], [4.413, 0.75, 23.114], [0.414, 4.245, 24.689], [2.046, 2.355, 19.75], [3.234, 2.457, 21.45], [4.37, 2.505, 25.068], [5.606, 6.012, 17.817], [7.119, 2.58, 19.937], [9.701, 7.635, 20.875], [3.476, 7.643, 19.507], [4.769, 0.69, 21.063], [0.948, 8.081, 19.998], [9.688, 4.288, 21.031], [9.66, 0.76, 23.102], [8.933, 7.118, 19.061], [9.664, 7.754, 23.106], [4.417, 7.745, 23.117], [9.617, 9.509, 25.06], [5.664, 4.255, 24.701], [8.25, 6.009, 23.594], [5.831, 9.562, 21.384], [7.135, 7.757, 23.309], [6.813, 2.506, 25.121], [6.81, 9.506, 25.118], [8.485, 4.218, 19.394], [4.538, 4.224, 21.014], [9.03, 9.525, 21.237], [1.886, 0.745, 23.298], [9.618, 6.003, 25.068], [8.471, 2.484, 21.484], [8.248, 2.51, 23.59], [3.003, 9.496, 23.596], [3.459, 0.894, 19.318], [2.453, 9.478, 19.308], [0.467, 5.796, 20.966], [9.662, 4.257, 23.105], [1.891, 7.744, 23.304], [7.135, 4.262, 23.31], [1.887, 4.245, 23.299], [0.998, 0.429, 19.881], [9.621, 2.505, 25.062], [5.666, 7.752, 24.703], [3.003, 2.497, 23.591], [10.115, 4.381, 16.569], [6.514, 2.638, 13.818], [8.414, 7.295, 13.178], [2.911, 9.361, 16.037], [5.442, 4.418, 16.6], [4.445, 2.699, 17.056], [1.202, 5.856, 18.052], [0.264, 0.529, 15.165], [1.047, 3.124, 18.153], [2.828, 2.346, 15.786], [1.259, 9.242, 14.64], [9.973, 7.145, 15.733], [8.558, 5.606, 15.805], [5.073, 0.829, 17.674], [6.174, 7.734, 19.385], [2.342, 4.352, 16.15], [1.785, 0.749, 16.536], [0.45, 2.72, 20.916], [2.609, 1.94, 11.574], [8.656, 2.738, 13.519], [7.23, 7.235, 16.057], [4.516, 6.904, 13.799], [7.129, 1.34, 16.742], [6.928, 9.72, 15.365], [8.959, 2.75, 17.284], [8.595, 8.45, 14.806], [7.093, 9.466, 17.888], [-0.077, 7.657, 17.649], [4.191, 0.564, 15.425], [5.997, 0.872, 14.656]]}, "run_times": ["melt and quench of 2 cells with the learned potential PET-MAD, 64 runs (174 atoms): 3,226 to 5,689 s each on 4 vCPUs (AMD EPYC, Intel Xeon).", "r²SCAN relaxation, 127 runs (174 atoms): 132 to 1,174 s each on 16 vCPUs (AMD EPYC, Intel Xeon).", "HSE06 single point, 4 runs (174 atoms): 539 to 1,012 s each on 16 vCPUs (AMD EPYC, Intel Xeon)."]}